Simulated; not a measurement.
{"formula": "Cd3Te2Se", "space_group": "Cc", "property": "point defect", "of": {"defect": "N on Te's site", "site": ["Te", "4a", 0.3844, 0.2533, 0.6368]}, "method": {"name": "HSE06 supercell at one k-point, with the atoms held where r²SCAN+rVV10 left them after a search in PBEsol, and corrected for its size", "program": "VASP 6.6.1, with our DFT code for the band gap and the permittivities, and pydefect 0.10.1 for the correction"}, "notes": ["Charges from +1 to −1 were calculated, in a supercell of 48 atoms whose images lie 11.9 Å apart. There, at one mean-value k-point, away from Γ, VASP relaxed nine defect structures with PBEsol, and then, with r²SCAN+rVV10, the best at each charge that the defect held. A relaxation stops, often at its first step in the second functional, once it is predicted to gain under 4 meV more in the first or 8 meV in the second, and that gain is counted. One that runs out of steps may have up to 50 meV left. The size correction (after Kumagai and Oba) uses a static permittivity of 10.4. Of two sites it is on the one that is lowest at a charge of −1, by 0.00 eV in PBEsol. Its other charges were started only there, and on another site its levels may differ.", "Only the nearest neighbours are listed, so longer bonds may be left out.", "A shallow level's depth isn't the hybrid's own, since the model takes its mass and permittivity from the study in r²SCAN.", "The remaining notes are on the crystal's structure and ground state.", "Without spin–orbit coupling, a narrow gap in r²SCAN+rVV10 of a compound of Sb, Te, Hg or Tl can be too wide as well as too narrow.", "With spin–orbit coupling a gap in r²SCAN+rVV10 is usually too narrow, so it needn't be nearer the real one than the gap without."], "caution": "Some of these results are doubtful; see the notes after them.", "values": {"host_band_gap_eV": 1.47, "stable_charges": [0, -1], "transition_levels": [{"charges": "0/-1", "above_valence_band_eV": 0.05, "below_conduction_band_eV": 1.42, "kind": "shallow acceptor"}]}, "structure": {"cell": {"a": 7.808, "b": 13.531, "c": 7.801, "beta": 109.37}, "sites": [["Cd", "4a", 0, 0.0756, 0], ["Cd", "4a", 0.0038, 0.2404, 0.5182], ["Cd", "4a", 0.0236, 0.4164, 0.0196], ["Te", "4a", 0.3831, 0.0846, 0.1373], ["Te", "4a", 0.3844, 0.2533, 0.6368], ["Se", "4a", 0.3839, 0.42, 0.138]], "relaxed_in": "r²SCAN+rVV10", "starting_structure": "a calculated one from the Alexandria database"}, "ground_state": {"method": "r²SCAN+rVV10", "program": "our DFT code", "energy_above_hull_meV_per_atom": 7, "magnetic_order": "none"}, "notes_on_the_results": {"notes": ["VASP then ran HSE06 on two of the defect's structures and on the perfect cell, with the atoms held. Those are the states that were stable in r²SCAN or might become so, and the hybrid hasn't tested any other charge. The valence-band top is the perfect cell's highest level, moved by r²SCAN's step from its k-point to the true top, and the gap of 1.5 eV is HSE06's by our DFT code. These values leave out spin–orbit coupling, which narrows the ground state's gap by 0.21 eV.", "As the Fermi level rises through the gap, the defect's charge goes from 0 to −1. (0/−1) is shallow: no deeper state of its hole was found, and a hydrogen-like model with a calculated band mass of 0.42 free-electron masses binds it by roughly 0.053 eV. No positive state was found to be stable in the gap.", "Counting from the valence-band top, the study from r²SCAN+rVV10's energies, in the same gap, has (0/−1) shallow, about 0.053 eV from the valence-band top by a hydrogen-like model.", "At a charge of −1, it has 4 Cd at 2.20 Å, where Te had 4 Cd at 2.81 Å.", "In HSE06 some of the charge is in a band at a charge of 0, so that state is left out.", "These further numbers aren't settled. A state at a charge of 0 isn't counted, since some of the charge is in a band. If it is counted, then by HSE06's own states, at 0 and −1, (0/−1) lies 0.13 eV above the valence-band top. The energy of so spread a hole depends on the cell. At its one k-point, the perfect crystal's highest filled level lies 0.08 eV below the valence-band top, and the hole gains up to 0.08 eV by exchange with itself."], "on_the_method": {"known_error": "Only two deep acceptors' levels were checked, which were 0.06 and 0.13 eV deeper than measured."}}, "run_times": {"this_property": ["Our DFT code, r²SCAN single point, 2 runs (12 atoms): 49 s (3×3×3 k-mesh) and 52 s (108 k-points) on 4 vCPUs.", "Our DFT code, r²SCAN single point with band energies, 2 runs (12 atoms, 3×3×3 k-mesh): 15 s (bands at 5 k-points) and 65 s (bands at 80 k-points) on 4 vCPUs.", "Our DFT code, HSE06 single point (12 atoms, 36 k-points): 3.1 min on 16 vCPUs (AMD EPYC).", "Our DFT code, r²SCAN single point with band energies (12 atoms, 60 k-points, bands at 4 k-points): 60 s on 4 vCPUs (Intel Xeon Platinum 8259CL).", "Our DFT code, r²SCAN DFPT Γ-point phonons, permittivity and Born charges with their ground state (12 atoms, 4×4×4 k-mesh, 6×6×6 k-mesh for the density and further k-points of its own for the field's response): 17 s on one H100 GPU.", "pydefect, finite-size charge corrections, 9 runs: 2 s each on 4 vCPUs, summing to 18 s.", "Its runs, timed or not, include those on the perfect crystal, and the semilocal search for the defect's structures."]}}